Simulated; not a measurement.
{"formula": "Na3(CO3)2", "space_group": "Pnnm", "property": "electric field gradients and quadrupole couplings", "method": {"name": "r²SCAN", "program": "dft", "known_error": "In our tests on 74 crystals, none a known magnet or with a U, 83 quadrupole couplings lay typically 10% from the measured ones, but small ones can be far off, and in four salts with nearly degenerate d orbitals Fe's Mössbauer splittings were mostly 1.6 to 3 times too large."}, "notes": ["The gradients are for atoms at rest. Vzz is the tensor's principal value of largest size. A coupling is the size of eQVzz/h, for the isotope's tabulated quadrupole moment Q (Stone, IAEA, INDC(NDS)-0833, 2021). A site's number counts its element's sites in the structure's order.", "The gradients are those of the magnetic state, whose order, uneven filling of the orbitals or slight distortion can give a site a gradient or an asymmetry that the structure's symmetry forbids. Where it makes a site's atoms differ, the largest is given. An NQR line leaves out the hyperfine field of that order, which would split it.", "The remaining notes are on the crystal's structure and ground state.", "r²SCAN can give a metal moments that are too large, or that the real one lacks, and can choose the wrong order."], "caution": "Some of these results are doubtful; see the notes after them.", "values": {"sites": {"Na1": {"Vzz_1e21_V_per_m2": 1.46, "asymmetry": 0.71, "Vzz_axis": "along c", "isotope": "23Na", "quadrupole_coupling_size_MHz": 3.66, "highest_NQR_line_MHz": 1.98}, "Na2": {"Vzz_1e21_V_per_m2": -0.47, "asymmetry": 0.66, "Vzz_axis": "at 52° to its shortest bond (to O)", "isotope": "23Na", "quadrupole_coupling_size_MHz": 1.17, "highest_NQR_line_MHz": 0.629}, "C": {"Vzz_1e21_V_per_m2": 3.18, "asymmetry": 0.03}, "O1": {"Vzz_1e21_V_per_m2": 9.74, "asymmetry": 0.32, "isotope": "17O", "quadrupole_coupling_size_MHz": 6.03, "highest_NQR_line_MHz": 1.77}, "O2": {"Vzz_1e21_V_per_m2": 9.53, "asymmetry": 0.29, "isotope": "17O", "quadrupole_coupling_size_MHz": 5.9, "highest_NQR_line_MHz": 1.74}}}, "structure": {"cell": {"a": 4.833, "b": 6.193, "c": 8.992}, "sites": [["Na", "2a", 0, 0, 0], ["Na", "4f", 0, 0.5, 0.1847], ["C", "4g", 0.47, 0.2549, 0], ["O", "4g", 0.2731, 0.6968, 0], ["O", "8h", 0.16, 0.7277, 0.3774]], "relaxed_in": "r²SCAN", "starting_structure": "a calculated one from the Alexandria database"}, "ground_state": {"method": "r²SCAN", "program": "dft", "energy_above_hull_meV_per_atom": 37, "magnetic_order": "ferromagnetic", "kind_of_order_is_decided_in_this_method": false}, "notes_on_the_results": {"notes": ["At C, O1 and O2, a coarser mesh of k-points may change the gradient by up to a quarter, or by 0.04 × 10²¹ V/m² where it is small.", "The remaining notes are on the crystal's structure and ground state.", "The magnetic order is undecided, since a rougher run with opposed spins, which are slight within the atomic spheres, ended near or below parallel spins and wasn't followed up.", "The ground state's Fermi level lies about 0.2 eV below a gap of about 5.3 eV, with 2 holes between them for every 22 atoms. The crystal's carriers and moments are those of holes in its anions' p bands. A functional without exact exchange spreads such holes too far, and so can a hybrid on the same symmetric structure. A real crystal would probably trap them, on single anions or in bonds between two, and not be a magnetic metal."]}, "run_times": {"this_property": ["r²SCAN single point with electric field gradients, 2 runs (22 atoms, spin-polarised): 22 s (336 k-points) and 77 s (700 k-points) on 16 vCPUs."]}}